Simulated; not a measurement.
{"formula": "Y6GaSn2", "space_group": "P-62m", "property": "Mössbauer parameters", "of": {"nucleus": "119Sn"}, "method": {"name": "r²SCAN", "program": "dft", "known_error": "In our tests its isomer shifts missed 27 measured ones by 0.12 mm/s on average, and its splittings were typically a quarter off, and too large for tin(II)."}, "notes": ["The parameters are for atoms at rest. Velocities are for the γ ray of 23.87 keV. The splitting has the sign of eQVzz, for the excited level's tabulated quadrupole moment Q of −132 mb (Stone, IAEA, INDC(NDS)-0833, 2021).", "The hyperfine field rests on the calculated magnetic order, leaves out its orbital and dipolar parts, and isn't given as a value. At Sb in Pd₂MnSb it was 15% too large (Phys. Rev. C 13, OSTI 7362589).", "The isomer shift is against CaSnO₃ or SnO₂, from the density at the nucleus by a straight line that is fitted to the measured shifts of 27 sites. How well it ranks similar crystals hasn't been tested.", "Spin–orbit coupling is left out, which can move the gradients at and beside Sn. In our tests it moved some heavy elements' by next to nothing, and Bi's in Bi₂Se₃ by over half.", "The gradients are those of the magnetic state, whose order, uneven filling of the orbitals or slight distortion can give a site a gradient or an asymmetry that the structure's symmetry forbids.", "The remaining notes are on the crystal's structure and ground state.", "r²SCAN can give a metal moments that are too large, or that the real one lacks, and can choose the wrong order."], "structure": {"cell": {"a": 8.252, "c": 4.329}, "sites": [["Y", "3f", 0.4068, 0, 0], ["Y", "3g", 0.7542, 0, 0.5], ["Ga", "1a", 0, 0, 0], ["Sn", "2d", "1/3", "2/3", 0.5]], "relaxed_in": "r²SCAN", "starting_structure": "a calculated one from the Alexandria database"}, "values": {"sites": {"Sn": {"isomer_shift_mm_per_s": 1.75, "quadrupole_splitting_mm_per_s": -0.45, "Vzz_1e21_V_per_m2": 5.47, "asymmetry": 0, "Vzz_axis": "along c", "contact_hyperfine_field_T": null}}}, "ground_state": {"method": "r²SCAN", "program": "dft", "energy_above_hull_meV_per_atom": 0, "magnetic_order": "ferromagnetic"}, "notes_on_the_results": {"notes": ["At Sn the calculation gives a contact hyperfine field of −4.0 T, counted as positive along the crystal's net spin moment.", "By Löwdin's projections, Sn's valence shell holds 1.36 s and 3.37 p electrons, of which the p orbital along the axis of Vzz holds 1.08 electrons, and the two across it 1.15 each on average. These counts move charge from anions to cations, so they compare only between sites with like neighbours, and to about 0.03 electron. In our tests an imbalance of under 0.2 electron followed the gradient poorly. In a few test crystals an s electron was worth about +3.6 mm/s of shift, and a p electron −0.4."]}, "run_times": {"this_property": ["r²SCAN single point with electric field gradients, 2 runs (9 atoms, spin-polarised): 40 s (960 k-points) and 83 s (1,900 k-points) on 16 vCPUs (AMD EPYC).", "r²SCAN single point (9 atoms, 432 k-points, spin-polarised): 2.0 min on 4 vCPUs (AMD EPYC).", "Together these used 41 vCPU-minutes."]}}